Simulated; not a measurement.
{"formula": "Ag2Mo2O5(SeO3)2", "space_group": "C2/c", "property": "spin–orbit splittings at the band edges", "method": {"name": "r²SCAN with spin–orbit coupling", "program": "dft", "known_error": "In our tests on 11 semiconductors with no atom heavier than tellurium, r²SCAN's split-off energies were typically 5% under the measured ones (in Carrier and Wei, arXiv:cond-mat/0403409), while its gaps are usually too narrow, and its spin splittings have had only one test against measurement (Sakano et al., arXiv:1205.3005)."}, "notes": ["The bands, and so the gap, were made self-consistent with spin–orbit coupling, with no atom moved.", "The crystal has an inversion, which with time reversal keeps every level twofold, so no band's spins are split.", "Coordinates of k are in the reciprocal axes of the conventional cell.", "The remaining notes are on the crystal's structure and ground state.", "r²SCAN puts Cu's and Ag's filled d levels too high, so such a compound's gap is typically 0.8 to 1.5 eV too narrow, and can close."], "structure": {"cell": {"a": 16.658, "b": 6.52, "c": 9.452, "beta": 115.01}, "sites": [["Ag", "4c", 0.25, 0.25, 0], ["Ag", "4e", 0, 0.7192, 0.25], ["Mo", "8f", 0.102, 0.2173, 0.2252], ["Se", "8f", 0.167, 0.2543, 0.6102], ["O", "4e", 0, 0.1255, 0.25], ["O", "8f", 0.0575, 0.2638, 0.0289], ["O", "8f", 0.1095, 0.4586, 0.3066], ["O", "8f", 0.1224, 0.1036, 0.7059], ["O", "8f", 0.1776, 0.0984, 0.4758], ["O", "8f", 0.227, 0.2384, 0.2369]], "relaxed_in": "r²SCAN", "starting_structure": "a guess, made by putting other elements into another crystal's structure, and relaxing or resizing it with learned potentials"}, "values": {"r²SCAN_gap_without_the_coupling_eV": 2.06, "r²SCAN_gap_with_the_coupling_eV": 1.99, "valence_top_at": "near k = (0.17, 0, 0.17)", "conduction_bottom_at": "Γ", "valence_spin_splitting_meV": 0, "valence_spin_splitting_coefficient_α_eV_Å": 0, "conduction_spin_splitting_meV": 0, "conduction_spin_splitting_coefficient_α_eV_Å": 0}, "ground_state": {"method": "r²SCAN", "program": "dft", "energy_above_hull_meV_per_atom": 0, "magnetic_order": "none"}, "notes_on_the_results": {"notes": ["Without the coupling, neither edge is a threefold level that lies clear of the other bands, so no split-off energy is given."]}, "run_times": {"this_property": ["r²SCAN+SOC single point with band energies (34 atoms, 24 k-points, with a search for the band edges over many further k-points): 35 s on 16 vCPUs (AMD EPYC)."]}}